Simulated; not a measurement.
{"formula": "Ag5In2Cl12", "space_group": "C2/m", "property": "phonon spectrum", "method": {"name": "harmonic phonons by finite displacements in r²SCAN+rVV10", "program": "The DFT code for the forces and phonopy 4.13 for the interpolation, with our own scripts for the force constants and sums", "known_error": "In our tests on crystals that r²SCAN makes metals without moments, the entropy at 298 K was typically 2% from the measured one and at worst 13% too low (13 crystals), the highest optical frequency at Γ, without any longitudinal shift, typically 4% and at worst 14% (14), and the zone's boundary wasn't tested."}, "notes": ["The force constants are from frozen waves at 6 distinct wavevectors, on a superlattice that is at least 14 Å across. The softest waves were calculated again with more k-points.", "The electrons are smeared by 0.15 eV, which weakens any anomaly that comes from the Fermi surface.", "The sums over the modes are given whether or not the crystal survives to each temperature, and leave out anharmonicity, thermal expansion and the electrons' part.", "The k-points can move a metal's low modes far: in our tests a denser mesh raised one by half in one metal, and made a large imaginary one real in another.", "An instability that the Fermi surface causes between the calculated wavevectors could be missed, as could a weak one to a uniform strain.", "The Debye temperature is that of a Debye spectrum with the same mean frequency, and can lie far from the usual one, which rests on the sound waves.", "The dispersion's lines are in the reciprocal axes of the conventional cell, and run from Γ up to the wave that doubles the primitive cell. A point with * is interpolated, which is least sure for the lowest branches, and can make a real mode imaginary.", "Wavevectors q are in the reciprocal axes of the conventional cell."], "caution": "Some of these results are doubtful; see the notes after them.", "structure": {"cell": {"a": 13.661, "b": 7.36, "c": 9.22, "beta": 104.07}, "sites": [["Ag", "2a", 0, 0, 0], ["Ag", "4i", 0.2767, 0, 0.7997], ["Ag", "4i", 0.2923, 0, 0.1254], ["In", "4h", 0, 0.2506, 0.5], ["Cl", "4i", 0.0419, 0, 0.3331], ["Cl", "4i", 0.4623, 0, 0.6745], ["Cl", "8j", 0.13, 0.2437, 0.0262], ["Cl", "8j", 0.1795, 0.2612, 0.6388]], "relaxed_in": "r²SCAN+rVV10", "starting_structure": "a calculated one from the Alexandria database"}, "values": {"has_imaginary_modes": false, "highest_frequency_cm-1": 292, "optical_frequencies_at_gamma_cm-1": [27, 30, 36, 38, 41, 45, 51, 55, 59, 63, 68, 70, 74, 82, 85, 86, 90, 95, 99, 104, 106, 111, 115, 118, 118, 126, 134, 137, 139, 142, 144, 151, 157, 157, 159, 163, 171, 188, 199, 205, 205, 207, 210, 222, 235, 250, 253, 261, 264, 271, 276, 281, 282, 287], "frequencies_at_zone_boundary_cm-1": {"q = (0, 0, 1/2)": [16, 21, 24, 24, 29, 30, 38, 48, 48, 54, 57, 58, 63, 64, 68, 74, 80, 81, 91, 95, 96, 99, 102, 104, 110, 116, 117, 119, 122, 128, 137, 141, 145, 148, 153, 153, 159, 163, 170, 170, 174, 201, 203, 205, 209, 218, 221, 234, 247, 254, 262, 265, 268, 276, 281, 282, 292], "q = (1, 0, 0)": [17, 25, 27, 30, 33, 35, 40, 40, 48, 51, 51, 54, 62, 66, 67, 71, 80, 84, 84, 91, 91, 92, 111, 111, 113, 117, 118, 126, 130, 135, 137, 142, 146, 151, 152, 153, 156, 159, 159, 171, 188, 193, 203, 205, 207, 209, 229, 234, 237, 257, 261, 269, 271, 280, 280, 281, 290], "q = (1, 0, 1/2)": [18, 23, 27, 29, 31, 38, 41, 49, 50, 51, 52, 55, 57, 62, 73, 74, 77, 78, 83, 90, 92, 95, 109, 114, 115, 116, 117, 118, 127, 130, 135, 138, 150, 150, 151, 156, 159, 161, 167, 170, 178, 198, 202, 202, 210, 213, 228, 234, 242, 255, 263, 266, 272, 274, 280, 287, 290], "q = (1/2, 1/2, 1/2)": [22, 28, 34, 34, 41, 41, 44, 46, 51, 53, 55, 64, 65, 66, 74, 78, 81, 87, 89, 94, 96, 99, 101, 107, 109, 111, 119, 122, 129, 129, 135, 140, 140, 144, 144, 162, 163, 172, 174, 177, 185, 189, 195, 200, 205, 207, 224, 234, 240, 244, 255, 263, 271, 277, 278, 284, 288], "q = (1/2, 1/2, 0)": [23, 23, 32, 36, 36, 37, 39, 45, 53, 57, 59, 60, 64, 65, 78, 79, 83, 84, 92, 92, 95, 100, 100, 104, 110, 116, 117, 119, 126, 128, 134, 141, 142, 147, 153, 154, 161, 170, 179, 180, 186, 191, 191, 202, 204, 206, 221, 234, 238, 247, 255, 264, 271, 275, 280, 285, 288]}, "dispersion_cm-1": {"(ζ, 0, 0)": {"ζ = 0": [0, 0, 0, 27, 29, 36, 38, 41, 45, 51, 55, 59, 63, 68, 70, 75, 82, 85, 86, 90, 95, 99, 104, 106, 111, 115, 118, 118, 125, 134, 137, 139, 142, 144, 151, 157, 157, 159, 163, 171, 188, 199, 205, 205, 207, 210, 222, 235, 250, 253, 261, 264, 271, 276, 281, 282, 287], "ζ = 1/2*": [13, 14, 26, 28, 31, 35, 39, 43, 49, 50, 54, 55, 60, 70, 72, 72, 76, 81, 88, 91, 94, 98, 104, 109, 111, 117, 121, 122, 128, 135, 136, 139, 143, 144, 151, 155, 159, 159, 167, 171, 181, 198, 201, 206, 209, 213, 225, 234, 243, 251, 261, 268, 270, 275, 281, 286, 288], "ζ = 1": [17, 25, 27, 30, 33, 35, 40, 40, 48, 51, 51, 54, 62, 66, 67, 71, 80, 84, 84, 91, 91, 92, 111, 111, 113, 117, 118, 126, 130, 135, 137, 142, 146, 151, 152, 153, 156, 159, 159, 171, 188, 193, 203, 205, 207, 209, 229, 234, 237, 257, 261, 269, 271, 280, 280, 281, 290]}, "(0, ζ, 0)": {"ζ = 0": [0, 0, 0, 27, 29, 36, 38, 41, 45, 51, 55, 59, 63, 68, 70, 75, 82, 85, 86, 90, 95, 99, 104, 106, 111, 115, 118, 118, 125, 134, 137, 139, 142, 144, 151, 157, 157, 159, 163, 171, 188, 199, 205, 205, 207, 210, 222, 235, 250, 253, 261, 264, 271, 276, 281, 282, 287], "ζ = 1/2*": [22, 25, 28, 32, 37, 39, 42, 45, 49, 55, 60, 60, 64, 73, 76, 77, 83, 85, 89, 90, 98, 99, 101, 109, 112, 112, 117, 122, 122, 131, 133, 139, 142, 150, 152, 156, 157, 170, 177, 178, 186, 190, 195, 201, 206, 213, 215, 233, 238, 247, 255, 264, 272, 276, 280, 283, 288], "ζ = 1": [17, 25, 27, 30, 33, 35, 40, 40, 48, 51, 51, 54, 62, 66, 67, 71, 80, 84, 84, 91, 91, 92, 111, 111, 113, 117, 118, 126, 130, 135, 137, 142, 146, 151, 152, 153, 156, 159, 159, 171, 188, 193, 203, 205, 207, 209, 229, 234, 237, 257, 261, 269, 271, 280, 280, 281, 290]}, "(0, 0, ζ)": {"ζ = 0": [0, 0, 0, 27, 29, 36, 38, 41, 45, 51, 55, 59, 63, 68, 70, 75, 82, 85, 86, 90, 95, 99, 104, 106, 111, 115, 118, 118, 125, 134, 137, 139, 142, 144, 151, 157, 157, 159, 163, 171, 188, 199, 205, 205, 207, 210, 222, 235, 250, 253, 261, 264, 271, 276, 281, 282, 287], "ζ = 1/4*": [9, 12, 24, 29, 31, 32, 34, 40, 50, 51, 54, 59, 64, 68, 72, 73, 81, 84, 87, 91, 96, 100, 103, 105, 111, 115, 116, 117, 128, 132, 133, 139, 145, 145, 153, 154, 159, 161, 165, 171, 182, 200, 203, 205, 209, 213, 221, 235, 249, 253, 263, 263, 269, 276, 281, 282, 289], "ζ = 1/2": [16, 21, 24, 24, 29, 30, 38, 48, 48, 54, 57, 58, 63, 64, 68, 74, 80, 81, 91, 95, 96, 99, 102, 104, 110, 116, 117, 119, 122, 128, 137, 141, 145, 148, 153, 153, 159, 163, 170, 170, 174, 201, 203, 205, 209, 218, 221, 234, 247, 254, 262, 265, 268, 276, 281, 282, 292]}}, "density_of_states": {"bin_width_cm-1": 20, "percent_of_modes": [1, 9, 11, 8, 9, 9, 8, 8, 6, 6, 6, 4, 4, 7, 4]}, "mean_frequency_cm-1": 137, "mean_frequency_by_element_cm-1": {"Ag": 78, "In": 127, "Cl": 164}, "debye_temperature_of_the_mean_frequency_K": 264, "widest_gap_cm-1": 0, "zero_point_energy_meV_per_atom": 25.6, "vibrational_free_energy_meV_per_atom": {"50 K": 24, "100 K": 17, "200 K": -9, "298 K": -46, "600 K": -204, "1000 K": -472}, "vibrational_entropy_J_per_K_mol_atoms": {"50 K": 7.7, "100 K": 17.5, "200 K": 31.7, "298 K": 41.0, "600 K": 58.0, "1000 K": 70.6}, "isochoric_heat_capacity_J_per_K_mol_atoms": {"50 K": 10.5, "100 K": 17.8, "200 K": 22.6, "298 K": 23.8, "600 K": 24.6, "1000 K": 24.8}, "isochoric_specific_heat_at_298_K_J_per_g_K": 0.379, "mean_on_site_force_constant_N_per_m": {"Ag": 58, "In": 156, "Cl": 67}, "rms_displacement_along_one_axis_at_298_K_Å": {"Ag": 0.192, "In": 0.145, "Cl": 0.167}, "rms_displacement_along_one_axis_at_0_K_Å": {"Ag": 0.055, "In": 0.044, "Cl": 0.064}, "rms_displacement_by_axis_at_298_K_Å": {"Ag": {"a": 0.231, "b": 0.143, "c": 0.205}, "In": {"a": 0.164, "b": 0.125, "c": 0.148}, "Cl": {"a": 0.173, "b": 0.157, "c": 0.173}}}, "ground_state": {"method": "r²SCAN+rVV10", "program": "dft", "energy_above_hull_meV_per_atom": 29, "magnetic_order": "none"}, "notes_on_the_results": {"notes": ["The zone's boundary is listed only where a wave doubles the cell. The softest mode there has 41% of its kinetic energy on Cl, 37% on In and 22% on Ag, and moves the atoms mostly along b.", "The spectrum has no gap wider than 6 cm⁻¹.", "It's calculated as a metal, without LO–TO splitting, so if the real crystal has a gap, the top of each band of modes may be too low.", "The remaining notes are on the crystal's structure and ground state.", "By the formula's charges, there are holes on its Ag or its anions, which r²SCAN+rVV10 may spread too far. So the real crystal may have moments or a gap, as most other salts with such holes do in our calculations."]}, "run_times": {"this_property": ["r²SCAN+rVV10 single point, 202 runs: from 21 s (19 atoms, 120 k-points) to 6.7 min (38 atoms, 120 k-points) on 16 vCPUs, summing to 5.9 h.", "phonopy, phonon spectrum and thermal properties from given force constants (19 atoms): 3 s on 4 vCPUs (AMD EPYC).", "phonopy, phonon density of states from given force constants (19 atoms): 2 s on 4 vCPUs (AMD EPYC).", "phonopy, phonon dispersion from given force constants (19 atoms): 2 s on 4 vCPUs (AMD EPYC).", "Together these used 95 vCPU-hours."]}}